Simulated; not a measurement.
{"formula": "Pd2N2F3", "space_group": "C2/m", "property": "electric field gradients and quadrupole couplings", "method": {"name": "r²SCAN+rVV10", "program": "dft", "known_error": "In our tests on 74 crystals, none a known magnet or with a U, 83 quadrupole couplings lay typically 10% from the measured ones, but small ones can be far off, and in four salts with nearly degenerate d orbitals Fe's Mössbauer splittings were mostly 1.6 to 3 times too large."}, "notes": ["The gradients are for atoms at rest. Vzz is the tensor's principal value of largest size. A coupling is the size of eQVzz/h, for the isotope's tabulated quadrupole moment Q (Stone, IAEA, INDC(NDS)-0833, 2021). A site's number counts its element's sites in the structure's order.", "The gradients are those of the magnetic state, whose order, uneven filling of the orbitals or slight distortion can give a site a gradient or an asymmetry that the structure's symmetry forbids. Where it makes a site's atoms differ, the largest is given. An NQR line leaves out the hyperfine field of that order, which would split it.", "The remaining notes are on the crystal's structure and ground state.", "Without a U, the gap in r²SCAN+rVV10 of a compound with moments on an open d shell can be several times too narrow.", "r²SCAN+rVV10 can choose the wrong magnetic order, or give one to a crystal that really has none."], "caution": "The crystal's structure or ground state is in some doubt; see the notes after the results.", "values": {"sites": {"Pd": {"Vzz_1e21_V_per_m2": null}, "N": {"Vzz_1e21_V_per_m2": -5.56, "asymmetry": 0.12, "Vzz_axis": "towards a neighbouring N", "isotope": "14N", "quadrupole_coupling_size_MHz": 2.75, "highest_NQR_line_MHz": 2.14}, "F1": {"Vzz_1e21_V_per_m2": 23.7, "asymmetry": 0.04}, "F2": {"Vzz_1e21_V_per_m2": -10.9, "asymmetry": 0.8}}}, "structure": {"cell": {"a": 6.68, "b": 5.425, "c": 6.08, "beta": 106.27}, "sites": [["Pd", "4i", 0.2585, 0, 0.8833], ["N", "4i", 0.0663, 0, 0.5789], ["F", "2a", 0, 0, 0], ["F", "4i", 0.4612, 0, 0.2057]], "relaxed_in": "r²SCAN+rVV10", "starting_structure": "a calculated one from the Alexandria database"}, "ground_state": {"method": "r²SCAN+rVV10", "program": "dft", "energy_above_hull_meV_per_atom": 158, "magnetic_order": "antiferromagnetic"}, "notes_on_the_results": {"notes": ["In 10²¹ V/m², Vzz comes out as −19.4 (asymmetry 0.21) at Pd. That isn't given as a value, since it's what is left of large parts that cancel, on which our codes have disagreed.", "By Löwdin's projections, N's p orbital along the axis of Vzz holds 1.29 electrons, and the two across it 1.08 each on average. These counts move charge from anions to cations, so they compare only between sites with like neighbours, and to about 0.03 electron. In our tests such counts followed large changes of a gradient, but not always those of about 10%.", "The remaining notes are on the crystal's structure and ground state.", "The crystal's relaxation began in space group P-1 with 7 atoms in the primitive cell, and ended within 0.03 Å of the higher symmetry of space group C2/m.", "The crystal's strongest bonds, judged by their lengths, formed layers before its relaxation, and now form a three-dimensional network."]}, "run_times": {"this_property": ["r²SCAN+rVV10 single point with electric field gradients (14 atoms, 480 k-points, spin-polarised): 93 s on 16 vCPUs (AMD EPYC).", "r²SCAN+rVV10 single point (14 atoms, 480 k-points, spin-polarised): 80 s on 16 vCPUs (AMD EPYC).", "Together these used 46 vCPU-minutes."]}}